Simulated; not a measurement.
{"formula": "BaMnCl4", "space_group": "I4_1/amd", "property": "relaxed structure and formation energy", "method": {"name": "r²SCAN+U+rVV10 (U = 1.7 eV on Mn)", "program": "dft", "known_error": "On oxides and halides with a U in our tests, it missed measured formation enthalpies by 0.03 eV per atom and volumes by 2% on average. Its competing phases and elements may have used any of our builds. Put on one zero, their energies agreed within 0.13 meV per atom in nine of ten, but about one magnetic run in fifty ended in another state."}, "notes": ["A learned potential took the relaxation's first steps, and DFT finished it. No distortion of lower symmetry was looked for, except any that an order of spins or orbitals brings, so the crystal may be unstable against one.", "The hull is built from a list of measured and predicted phases of these elements, in the same method. Most of those were relaxed by a learned potential and then loosely by DFT, which in a few left the potential's cell as it was.", "The energies of the metals with a U, and of O₂, F₂ and Cl₂, each have a shift that is fitted to measured formation enthalpies.", "The formation energy is relative to bcc Ba, Mn's fitted energy and Cl₂'s fitted energy.", "Our list of phases has no other structure of this formula, so none was compared.", "In our tests on five chlorides and bromides, the gap in r²SCAN with a U was up to 1.5 eV too narrow.", "r²SCAN+U+rVV10 can choose the wrong magnetic order, or give one to a crystal that really has none."], "values": {"formation_energy_eV_per_atom": -2.216, "energy_above_hull_meV_per_atom": 79, "band_gap_eV": 5.0, "gap_is_direct": true, "least_direct_gap_eV": 5.0, "density_g_per_cm3": 2.82, "volume_Å3_per_atom": 32.81, "magnetic_order": "antiferromagnetic", "kind_of_order_is_decided_in_this_method": true, "net_moment_μB_per_formula_unit": 0.0, "dimensions_of_bonding": 3, "is_polar": false, "nearest_neighbours_Å": {"Mn–Cl": 2.36, "Ba–Cl": 3.1}, "neighbours": {"Ba": "8 Cl (4 at 3.10 and 4 at 3.21 Å)", "Mn": "4 Cl at 2.36 Å [MnCl₄ tetrahedron, angles 98 to 116°]", "Cl": "1 Mn at 2.36 Å and 2 Ba at 3.10 and 3.21 Å"}, "lowest_mixture_of_other_formulas": [{"formula": "BaCl2", "space_group": "Pnma", "share_of_atoms": 0.5, "formation_energy_eV_per_atom": -2.955, "structure_is_from": "the Materials Project"}, {"formula": "MnCl2", "space_group": "R-3m", "share_of_atoms": 0.5, "formation_energy_eV_per_atom": -1.635, "structure_is_from": "the Materials Project"}], "energy_above_that_mixture_meV_per_atom": 79}, "structure": {"origin_choice": 2, "cell": {"a": 9.647, "c": 8.461}, "sites": [["Ba", "4a", 0, 0.75, 0.125], ["Mn", "4b", 0, 0.25, 0.375], ["Cl", "16h", 0, 0.0657, 0.1914]], "relaxed_in": "r²SCAN+U+rVV10 (U = 1.7 eV on Mn)", "before_relaxation": {"source": "a calculated one from the Alexandria database", "space_group": "I4_1/amd", "origin_choice": 2, "cell": {"a": 9.814, "c": 8.491}, "sites": [["Ba", "4a", 0, 0.75, 0.125], ["Mn", "4b", 0, 0.25, 0.375], ["Cl", "16h", 0, 0.0684, 0.1932]]}}, "notes_on_the_results": {"notes": ["The lowest orders that were compared lie within 1 meV per magnetic atom of each other, so in this method the crystal would order only below about 10 K, if at all, unless other pairs of spins couple more strongly.", "Through its 8 Cl, Ba shares edges with 4 Ba and 2 Mn, and corners with 4 Mn. Through its 4 Cl, Mn shares edges with 2 Ba, and corners with 4 Ba.", "The relaxed crystal is itself among the listed phases, one from Alexandria.", "Occupations of the d shells' natural orbitals, out of 1 for each spin, with U = 1.7 eV on Mn: Mn, majority 1.00 × 2, 0.99 × 3 and minority 0.08 × 2, 0.06, 0.04, 0.03.", "The band gap is direct, at Γ."]}, "run_times": {"relaxation_and_ground_state": ["The learned potential PET-OMat, first guess at the structure, which DFT may not use (12 atoms): 5 s on 4 vCPUs (AMD EPYC).", "r²SCAN+U+rVV10 single point, 4 runs (12 atoms, spin-polarised): from 12 s to 20 s (both of those: 3×3×3 k-mesh, light settings) on 4 vCPUs (Intel Xeon), summing to 59 s.", "r²SCAN+U+rVV10 single point, 5 runs (spin-polarised): from 9 s (24 atoms, 16 k-points, light settings) to 15 s (12 atoms, 5×5×5 k-mesh) on 16 vCPUs (Intel Xeon), summing to 56 s.", "r²SCAN+U+rVV10 relaxation (12 atoms, 3×3×3 k-mesh, spin-polarised, 5 steps): 8 s on 16 vCPUs (Intel Xeon).", "r²SCAN+U+rVV10 single point with band energies, 2 runs (12 atoms, 5×5×5 k-mesh, spin-polarised): 13 s (bands at 3 k-points) and 38 s (bands at 38 k-points) on 16 vCPUs (Intel Xeon).", "Together these used 35 vCPU-minutes."]}}